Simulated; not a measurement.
{"formula": "La3Bi2Se", "space_group": "P-3m1", "property": "optical response and colour of a metal", "method": {"name": "r²SCAN+rVV10", "program": "dft", "known_error": "In our tests on 21 metals, its reflectance near 633 nm missed the measured one by 4 percentage points in the median, but by 19 to 28 in copper, TiN and AuAl₂, and in an earlier test by 38 in VN."}, "notes": ["The spectrum is that of independent particles, without local fields or spin–orbit coupling. The free electrons' damping isn't calculated, but taken as 0.1 eV. The transitions between bands are smeared by 0.1 eV, and their lifetimes, which would smooth peaks and dips, are left out.", "A reflectance is a flat surface's at normal incidence, and the colour is that of its mirror reflection in daylight. They and ε are means over polarisations. The film is free-standing and has that mean ε, and the sunlight is AM1.5G. The sphere is far smaller than the wavelength, and a value for a range is a mean over photon energy.", "r²SCAN+rVV10 misplaces the f levels of La, so the transitions from or to them are unreliable.", "The lowest plasmon is taken as the first energy at which ε₁ rises through zero with an ε₂ under 2, or under 5 if that zero is sharp. The strongest peak of energy loss can lie far higher. Over 8 eV ε₁ often grazes zero, so the plasmon can be many eV wide, and another zero could have counted. Its energy hasn't been tested against measurement."], "structure": {"cell": {"a": 4.565, "c": 11.129}, "sites": [["La", "1a", 0, 0, 0], ["La", "2d", "1/3", "2/3", 0.3482], ["Bi", "2d", "1/3", "2/3", 0.8245], ["Se", "1b", 0, 0, 0.5]], "relaxed_in": "r²SCAN+rVV10", "starting_structure": "a calculated one from the Open Quantum Materials Database"}, "values": {"unscreened_plasma_energy_of_free_electrons_eV": 2.79, "least_unscreened_plasma_energy_over_polarisations_eV": 2.15, "polarisation_of_plasmon_and_onset": "across c", "lowest_plasmon_eV": 11.2, "interband_onset_eV": null, "reflectance_percent": {"450 nm": 36, "550 nm": 36, "633 nm": 36, "650 nm": 36}, "permittivity_at_633_nm": {"ε1": 9.6, "ε2": 9.3}, "interband_ε2": {"0.5 eV": 27, "0.75 eV": 5.6, "1 eV": 2.6, "1.25 eV": 4.2, "1.5 eV": 5.5, "2 eV": 9.3, "3 eV": 10, "5 eV": 9.0}, "colour_CIELAB": {"L*": 66, "a*": 0, "b*": 0, "C*": 0}, "sunlight_absorbed_by_an_opaque_piece_percent": 64, "daylight_through_a_10_nm_film_percent": 40, "width_of_hyperbolic_range_eV": 0.0, "absorption_of_a_small_sphere_in_water_um2_per_um3": {"400 to 700 nm": 11, "700 to 1350 nm": 5.7}, "mean_interband_ε2_from_800_to_2500_nm": 6.3}, "ground_state": {"method": "r²SCAN+rVV10", "program": "dft", "energy_above_hull_meV_per_atom": 16, "magnetic_order": "none"}, "notes_on_the_results": {"notes": ["The free electrons' plasma energy is 2.79 eV (3.1 across c and 2.1 along c). The plasmon is given for light polarised across c, where the crystal conducts best. That polarisation's ε₁ first rises through zero at 0.89 eV, but with an ε₂ of 3.6 that is too damped to count as a plasmon. With such a loss a zero counts only if its width is under a fifth of its energy, and this one's width is 0.20 eV, which depends on the assumed damping. The lowest zero that is sharp, or has little loss, is the plasmon at 11.20 eV. By axis, the lowest plasmons are: none under 8 eV (a zero at 0.89 eV is too damped) across c and 1.03 eV (a zero at 0.25 eV is too damped) along c.", "Up to 8 eV, the mean ε₂ of the transitions between bands has local peaks of 34 at 0.4 eV and 12 at 3.3 eV. For light polarised across c, the ε₂ of the transitions between bands is already over 1 at 0.3 eV, the lowest energy that is looked at, so no onset is given. A clear window, in which it stays under 1 just above the plasmon, is looked for only where the plasmon lies under 5 eV.", "Between 0.5 and 5 eV, a small sphere of it in water absorbs with its most prominent peak at 0.84 eV, where its cross-section for each volume is 16 μm² per μm³ and ε is −2.1 + 4.2i for the polarisation that absorbs most. By 5 eV that cross-section has risen further, to 47. The sphere's plasmon needs ε₁ near −3.5 and a small ε₂.", "From 5.42 eV to 5.78 eV, ε₁ is negative for one polarisation and positive for another, and that is the widest of several such stretches. But to count as hyperbolic it has to be larger in size than ε₂ in both, and no such range is 0.05 eV wide. Within that stretch it comes nearest at 5.57 eV, where ε is −0.93 + 9.0i across c and 0.83 + 8.4i along c."]}, "run_times": {"this_property": ["r²SCAN+rVV10 single point with independent-particle optics (6 atoms, 400 k-points, 90 empty bands, k·p interpolation between the k-points): 15 min on 4 vCPUs (AMD EPYC)."]}}